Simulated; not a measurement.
{"formula": "Si", "space_group": "Fd-3m", "property": "a dopant's or impurity's charge states, levels and formation energy", "of": {"defect": "interstitial Co"}, "series": ["Guests between the atoms in Si (Fd-3m)", "Co between the atoms in different crystals"], "results": {"r²SCAN": {"method": {"name": "r²SCAN supercell at one k-point, searched from several starting structures in PBEsol, corrected for its size, and set against HSE06's band edges, with the energies of the states that are stable or nearly so from a larger supercell of 128 atoms at four k-points", "program": "VASP 6.6.1 for the supercells and the alignment of the band edges, and our DFT code for the host's permittivities, gap in HSE06 and competing phases, with our own scripts for the search, the relaxations and the size correction", "known_error": "As it's run here, against 10 measured levels of interstitials (all in Si or Ge), this method was 0.08 eV off on average, or 7% of the gap (18% at worst), where guessing mid-gap is 27% off. Any that it didn't find in the gap (2) count as at its edge. That passed our mark. The tests of the method as it's run here weren't blind: the calculation, and our rules for which values count, were refined after results on those cases had been seen, though nothing was fitted to them. Formation energies were checked only for 8 interstitial 3d metals in Si, and were 0.43 eV (16%) from measured ones on average, and mostly too low.", "formation_energies": "They are VASP's, all lowered by 0.02 eV, which is our DFT code's difference from it on single points at a charge of +1, each with its own elements. That is because VASP's PAW files here are lighter."}, "values": {"host_band_gap_in_HSE06_eV": 1.14, "stable_charges": [1, 0, -1], "transition_levels": [{"charges": "+1/0", "above_valence_band_eV": 0.79, "below_conduction_band_eV": 0.35}, {"charges": "0/-1", "above_valence_band_eV": 1.07, "below_conduction_band_eV": 0.07}], "formation_energy_with_fermi_level_at_valence_band_top_eV": {"+1": 1.93, "0": 2.72, "-1": 3.79}, "formation_energy_with_fermi_level_in_mid_gap_eV": 2.5, "growth_for_these_energies": {"favours_the_defect": "most", "chemical_potentials_from_elements_at_0_K_eV": {"Co": -1.23}, "in_equilibrium_with": ["solid CoSi₂ from the Materials Project"]}, "unpaired_electrons": {"+1": 2, "0": 1, "-1": 0}, "capture_of_a_carrier": {"check_of_the_relaxation_energy": {"method": "r²SCAN in VASP, on its own structures, corrected for each cell's size", "in_the_first_supercell_at_one_k_point_eV": 0.09, "in_128_atoms_with_four_k_points_eV": 0.06}, "charge_before": 0, "captures": "hole", "zero_phonon_line_eV": 0.79, "relaxation_energy_eV": 0.09, "mean_phonon_energy_meV": null, "huang_rhys_factor": null, "classical_barrier_to_nonradiative_capture_eV": null, "emission_peak_if_radiative_eV": 0.7, "emission_width_at_300_K_eV": 0.16}}, "bader_charges": {"method": "Bader's partition of r²SCAN's density in our DFT code, on VASP's structures and spins, in units of e. They are usually much smaller than formal charges.", "doubt": "For this defect, or for many in silicon, our DFT code warned of the partition, or left some electrons in basins without a nucleus. So all these charges may be far off.", "by_the_cell's_charge": {"+1": {"guest": 0.27, "nearest_neighbours": [{"element": "Si", "count": 10, "mean_charge": -0.1, "in_the_perfect_crystal": 0.0}]}, "0": {"guest": 0.07, "nearest_neighbours": [{"element": "Si", "count": 10, "mean_charge": -0.06, "in_the_perfect_crystal": 0.0}]}, "−1": {"guest": -0.25, "nearest_neighbours": [{"element": "Si", "count": 6, "mean_charge": 0.03, "in_the_perfect_crystal": 0.0}]}}}, "second_code": {"method": "Our DFT code repeated the stable states in r²SCAN as single points on VASP's structures and spins, with its own PAW files and its own energies of the elements. It then searched each for a lower electronic state, with the spin free and the atoms held. The structures, the band edges, any change in a larger supercell and any hydrogen-like estimate are taken from the first calculation, so those aren't checked.", "levels_above_valence_band": {"(+1/0)": {"VASP_eV": 0.79, "dft_eV": 0.8, "difference_as_percent_of_the_gap": 1.1}, "(0/−1)": {"VASP_eV": 1.07, "dft_eV": 1.09, "difference_as_percent_of_the_gap": 1.8}}, "formation_energy_from_the_elements_in_mid_gap": {"VASP_eV": 1.29, "dft_eV": 1.27, "difference_as_percent": -1.6}, "search_by_charge": {"+1": "It found no state more than 0.05 eV lower.", "0": "It found no state more than 0.05 eV lower.", "−1": "It found no state more than 0.05 eV lower."}}, "g0w0": {"method": "Our DFT code ran G₀W₀ from r²SCAN, without spin–orbit coupling, on the host's own cell, with a k-mesh of 5×5×5, and on the defect's closed shells, with the supercell's 54 sites and one k-point. A closed shell's quasiparticle gives the level with the atoms held, and our own code corrects that for the cell's size, taking its charge as a point. VASP's energy of the relaxation that follows is added where an electron leaves, and subtracted where one arrives. A level that takes several electrons at once is the mean of its steps. These levels weren't converged in the cell's size or checked against measurements, and a d or f level can depend strongly on the functional from which G₀W₀ starts.", "host's_gap_eV": 1.29, "levels": {"(0/−1)": {"r²SCAN's_level_as_percent_of_HSE06's_gap": 94, "doubt": "Our DFT code warned of this quasiparticle, or it mixes several of r²SCAN's orbitals.", "G₀W₀'s_level_above_its_valence_band_eV": 1.11, "as_percent_of_its_gap": 86, "steps": [{"from_charge": -1, "to_charge": 0, "G₀W₀'s_level_with_the_atoms_held_eV": 0.85, "r²SCAN's_relaxation_energy_eV": 0.21, "change_in_a_larger_supercell_eV": 0.05}]}}}}, "HSE06": {"method": {"name": "HSE06 supercell at one k-point, with the atoms relaxed from where r²SCAN left them after a search in PBEsol, and corrected for its size, with r²SCAN's changes of energy in a larger supercell of 128 atoms at four k-points", "program": "Our DFT code, after the semilocal runs in VASP 6.6.1, with our own scripts for the search, the relaxations and the size correction", "known_error": "As it's run here, against 9 measured levels of interstitials (all in Si or Ge), this method was 0.13 eV off on average, or 12% of the gap (28% at worst), where guessing mid-gap is 26% off. Any that it didn't find in the gap (2) count as at its edge. That missed our pass mark, since it lacked over a fifth of the levels. It gave no value for 1 more. The tests of the method as it's run here weren't blind: the calculation, and our rules for which values count, were refined after results on those cases had been seen, though nothing was fitted to them."}, "values": {"host_band_gap_eV": 1.14, "stable_charges": [1, 0], "transition_levels": [{"charges": "+1/0", "above_valence_band_eV": 1.11, "below_conduction_band_eV": 0.03}]}}, "DD-RSH-CAM": {"method": {"name": "DD-RSH-CAM supercell at one k-point, with the atoms relaxed from where r²SCAN left them after a search in PBEsol, and also from where the other hybrid did, and corrected for its size, with r²SCAN's changes of energy in a larger supercell of 128 atoms at four k-points", "program": "Our DFT code, after the semilocal runs in VASP 6.6.1, with our own scripts for the search, the relaxations and the size correction", "known_error": "As it's run here, against 9 measured levels of interstitials (all in Si or Ge), this method was 0.23 eV off on average, or 20% of the gap (54% at worst), and mostly too high, where guessing mid-gap is 26% off. Any that it didn't find in the gap (2) count as at its edge. That missed our pass mark, since it lacked over a fifth of the levels. It gave no value for 1 more. The tests of the method as it's run here weren't blind: the calculation, and our rules for which values count, were refined after results on those cases had been seen, though nothing was fitted to them."}, "values": {"host_band_gap_eV": 1.09, "stable_charges": [1, 0], "transition_levels": [{"charges": "+1/0", "above_valence_band_eV": 1.08, "below_conduction_band_eV": 0.01, "doubt": "One of its states may have a widely spread carrier, so it is less sure"}]}}}, "agreement": "The functionals r²SCAN, HSE06 and DD-RSH-CAM agree that this defect can turn positive (a donor level), but not on whether it can also turn negative (an acceptor level): in r²SCAN it is stable at a charge of +1, 0 and −1; in HSE06 and DD-RSH-CAM at +1 and 0. A level counts here however deep it is, and needn't dope the crystal. The one level that can be compared is (+1/0): r²SCAN, HSE06 and DD-RSH-CAM put it 69%, 97% and 99% of the way up their gaps, and differ by 30% of the gap. These results aren't independent: the hybrids start from r²SCAN's structures and spins, or from each other's, and try no other charge, and r²SCAN takes HSE06's band edges. At a charge of 0 their spins differ, with a net moment of 1 μB in r²SCAN, 1 μB in HSE06 and 3 μB in DD-RSH-CAM. At a charge of −1 their spins differ, with a net moment of 0 μB in r²SCAN, 0 μB in HSE06 and 2 μB in DD-RSH-CAM.", "formation_energy_from_the_elements_in_mid_gap": {"about": "The guest comes from its element at 0 K, and any atom that it replaces returns to its own, so no compound limits their chemical potentials. The Fermi level is in the middle of HSE06's gap, and each method has its own lowest charge there. The elements have r²SCAN's structures and magnetic orders in each method, but for weak moments and moves worth under 0.05 eV, and any change that r²SCAN found in a larger supercell is added in each. Unless it's noted otherwise, the r²SCAN and rev-vdW-DF2 values are VASP's, shifted by our DFT code's difference from it on single points in r²SCAN. The HSE06 value comes from the same code and supercells as its levels, with no dispersion forces. The rev-vdW-DF2 value comes from single points in VASP on r²SCAN's structures and spins, at each charge within 0.5 eV of the lowest in r²SCAN. HSE06's and rev-vdW-DF2's formation energies haven't been checked against measurements. The charge in mid-gap is +1 in r²SCAN, +1 in HSE06, 0 in rev-vdW-DF2. HSE06's value rests on elemental Co, and a hybrid is poorly suited to a magnetic metal.", "r²SCAN": {"program": "VASP, shifted towards our DFT code", "charge": 1, "energy_eV": 1.27}, "HSE06": {"program": "our DFT code", "charge": 1, "energy_eV": 0.8, "by_charge_with_fermi_level_at_valence_band_top_eV": {"+1": 0.23, "0": 1.34}}, "rev-vdW-DF2": {"program": "VASP, shifted towards our DFT code", "charge": 0, "energy_eV": 1.41}, "agreement": {"on_the_sign": "they agree", "spread_eV": 0.61, "spread_as_percent_of_the_mean_size": 53}}, "explaining_quantities": {"about": "These are for the first supercell, and the charges that came out stable, except those whose energy is only an estimate. Each functional relaxes from the last one's structure, and stops once it's predicted to gain under 8 meV more (16 in r²SCAN, after its first step), so distances may be a few hundredths of an Å off its own minimum, or still the last one's. One k-point can split bonds that should be equal, by as much as 6% for a soft centre in a narrow gap, and so a splitting of that size doesn't show a real distortion. A guest's move off its site may be false too. Orbitals are Kohn–Sham ones at the supercell's one k-point, which misses the band edges, and count from that functional's own valence-band top with no correction for the cell's charge, so they aren't transition levels. The nearest atoms needn't all be bonded.", "host_band_edges_on_r²SCAN's_structure_with_the_mean_potentials_aligned": {"r²SCAN": {"valence_band_top_eV": 0.0, "conduction_band_bottom_eV": 0.79}, "HSE06": {"valence_band_top_eV": -0.26, "conduction_band_bottom_eV": 0.88}}, "host_static_permittivity_in_r²SCAN_principal_values": [11.7, 11.7, 11.7], "r²SCAN": {"moments_and_shares": "within VASP's atomic spheres", "by_charge": {"+1": {"nearest_atoms_Å": {"Si": [2.38, 2.4, 2.43, 2.43, 2.7, 2.72, 2.72, 2.74, 2.75, 2.78]}, "largest_move_of_a_host_atom_Å": 0.06, "the_cell's_moment_μB": 2, "moment_on_the_guest_μB": 1.66, "highest_filled_orbital": {"eV": -0.18, "percent_on_the_guest": 5}, "lowest_empty_orbital": {"eV": 0.76, "percent_on_the_guest": 79}}, "0": {"no_atom_moved_in_this_functional": true, "nearest_atoms_Å": {"Si": [2.35, 2.38, 2.42, 2.43, 2.67, 2.68, 2.68, 2.7, 2.71, 2.77]}, "largest_move_of_a_host_atom_Å": 0.06, "the_cell's_moment_μB": 1, "moment_on_the_guest_μB": 1.01, "highest_filled_orbital": {"eV": 0.43, "percent_on_the_guest": 78}, "lowest_empty_orbital": {"eV": 0.9, "percent_on_the_guest": 76}}, "-1": {"no_atom_moved_in_this_functional": true, "nearest_atoms_Å": {"Si": [2.28, 2.29, 2.32, 2.4, 2.41, 2.41, 2.84]}, "largest_move_of_a_host_atom_Å": 0.08, "the_cell's_moment_μB": 0, "highest_filled_orbital": {"eV": 0.26, "percent_on_the_guest": 62}, "lowest_empty_orbital": {"eV": 1.19, "percent_on_the_guest": 24}}}}, "HSE06": {"moments_and_shares": "Hirshfeld's and Voronoi's, in our DFT code", "by_charge": {"+1": {"nearest_atoms_Å": {"Si": [2.39, 2.41, 2.44, 2.44, 2.7, 2.73, 2.73, 2.75, 2.75, 2.78]}, "largest_move_of_a_host_atom_Å": 0.07, "the_cell's_moment_μB": 2, "moment_on_the_guest_μB": 1.77, "highest_filled_orbital": {"eV": -0.26, "percent_on_the_guest": 3}, "lowest_empty_orbital": {"eV": 1.41, "percent_on_the_guest": 7}}, "0": {"nearest_atoms_Å": {"Si": [2.35, 2.37, 2.42, 2.43, 2.67, 2.69, 2.71, 2.73, 2.73, 2.79]}, "largest_move_of_a_host_atom_Å": 0.04, "the_cell's_moment_μB": 1, "moment_on_the_guest_μB": 1.1, "highest_filled_orbital": {"eV": 0.26, "percent_on_the_guest": 51}, "lowest_empty_orbital": {"eV": 1.52, "percent_on_the_guest": 5}}}}, "DD-RSH-CAM": {"moments_and_shares": "Hirshfeld's and Voronoi's, in our DFT code", "by_charge": {"+1": {"nearest_atoms_Å": {"Si": [2.4, 2.42, 2.45, 2.45, 2.71, 2.73, 2.74, 2.75, 2.76, 2.79]}, "largest_move_of_a_host_atom_Å": 0.08, "the_cell's_moment_μB": 2, "moment_on_the_guest_μB": 1.94, "highest_filled_orbital": {"eV": -0.25, "percent_on_the_guest": 2}, "lowest_empty_orbital": {"eV": 1.36, "percent_on_the_guest": 6}}, "0": {"nearest_atoms_Å": {"Si": [2.4, 2.41, 2.45, 2.45, 2.71, 2.73, 2.74, 2.75, 2.75, 2.76]}, "largest_move_of_a_host_atom_Å": 0.07, "the_cell's_moment_μB": 3, "moment_on_the_guest_μB": 2.01, "highest_filled_orbital": {"eV": 1.0, "percent_on_the_guest": 7}, "lowest_empty_orbital": {"eV": 1.45, "percent_on_the_guest": 4}}}}}, "structure": {"host": {"relaxed_in": "r²SCAN", "relaxed_by": "our DFT code", "origin_choice": 2, "cell": {"a": 5.444}, "sites": [["Si", "8a", 0.125, 0.125, 0.125]], "starting_structure": "a measured one from the Crystallography Open Database"}, "defect_in_r²SCAN": {"supercell_vectors_Å": [[8.167, -8.167, 0.0], [8.167, 0.0, 8.167], [0.0, -8.167, 8.167]], "the_16_nearest_atoms_from_the_guest_by_charge_Å": {"+1": [["Si", 1.38, 1.38, -1.35], ["Si", -1.41, -1.4, -1.35], ["Si", 1.37, -1.4, 1.44], ["Si", -1.4, 1.37, 1.44], ["Si", -0.02, -0.01, -2.7], ["Si", 2.72, -0.01, 0.04], ["Si", -0.02, 2.72, 0.04], ["Si", -0.01, -2.74, 0.04], ["Si", -2.75, -0.01, 0.04], ["Si", -0.02, -0.01, 2.78], ["Si", 1.35, -1.38, -4.04], ["Si", -1.39, 1.36, -4.04], ["Si", 4.06, -1.38, -1.33], ["Si", -1.39, 4.07, -1.33], ["Si", 1.36, -4.09, -1.33], ["Si", 4.07, 1.36, 1.41]], "0": [["Si", 1.36, 1.37, -1.34], ["Si", -1.39, -1.38, -1.34], ["Si", 1.36, -1.38, 1.46], ["Si", -1.39, 1.36, 1.46], ["Si", -0.01, -0.01, -2.67], ["Si", 2.68, -0.02, 0.05], ["Si", -0.02, 2.68, 0.05], ["Si", -0.01, -2.7, 0.05], ["Si", -2.71, 0.0, 0.05], ["Si", -0.01, -0.01, 2.77], ["Si", 1.34, -1.37, -4.04], ["Si", 4.05, -1.37, -1.31], ["Si", -1.38, 1.35, -4.04], ["Si", -1.38, 4.05, -1.31], ["Si", 1.35, -4.07, -1.32], ["Si", 4.05, 1.35, 1.41]], "-1": [["Si", 1.07, 1.73, -1.04], ["Si", -1.75, -1.07, -1.03], ["Si", 1.06, -1.06, 1.77], ["Si", -0.31, 0.3, -2.36], ["Si", -0.3, -2.37, 0.31], ["Si", 2.38, 0.3, 0.3], ["Si", -1.64, 1.61, 1.66], ["Si", -0.31, 3.03, 0.31], ["Si", -3.07, 0.29, 0.31], ["Si", -0.3, 0.29, 3.07], ["Si", 1.03, -1.05, -3.73], ["Si", 1.04, -3.76, -1.02], ["Si", 3.76, -1.06, -1.01], ["Si", 2.4, -2.41, -2.4], ["Si", -1.66, 1.66, -3.72], ["Si", -1.65, -3.74, 1.68]]}}}, "notes": {"on all the methods": ["Charges from +3 to −1 were calculated, in a supercell of 54 atoms whose images lie 11.5 Å apart. There, at one mean-value k-point, away from Γ, VASP relaxed 52 defect structures with PBEsol, and then, with r²SCAN, the best at each charge that the defect held. A relaxation stops, often at its first step in the second functional, once it is predicted to gain under 4 meV more in the first or 8 meV in the second (16 after its first step), and that gain is counted. One that runs out of steps may have up to 50 meV left. The size correction (after Kumagai and Oba) uses a static permittivity of 11.7. Of the structures in PBEsol, 28 began from random places, at charges of +1, 0 and −1. Where PBEsol left other forms near the best there, the lowest few were relaxed in r²SCAN too. Last, two in PBEsol began from the best structure of a nearby charge. That stage, with its finds carried to nearby charges, lowered the first supercell's own state by 0.16 eV at −1. Since the first supercell's size can decide between close structures, one more of them, at a charge of 0, was relaxed in r²SCAN in a larger one too. No clearly lower state came of that.", "Only its likeliest places and some random ones were calculated, so a lower one may have been missed.", "A guest that takes a host atom's site, and leaves that atom between the others, can count as this defect too, but the search often misses such forms. The values aren't compared with those of the two as separate defects, which may cost less.", "Only the nearest neighbours are listed, so longer bonds may be left out.", "Every value leaves out spin–orbit coupling, which in r²SCAN narrows the host's gap by 0.02 eV (2%).", "The host was relaxed with its symmetry kept. On a coarser k-mesh that both codes took, VASP's gap with the supercell's PAW files differs from our DFT code's in HSE06 by +0.010 eV (+0.9%), and in DD-RSH-CAM by +0.034 eV (+3.1%).", "DD-RSH-CAM's share of exact exchange comes from the electronic permittivity in r²SCAN, and wasn't made self-consistent. Fitted to the screening in the random-phase approximation on r²SCAN's bands, its inverse range is 1.23 Å⁻¹.", "The search can still miss a lower structure. In 91 settled defects of a random sample, twelve further random starting structures at each charge that they held lowered the least energy at some Fermi level by over 0.1 eV in 11, in r²SCAN's first supercell. The median of those falls was 0.4 eV (17% of the gap), and the largest 1.9 eV. Counting unstable charges too, 27 of 424 states fell by over 0.1 eV. This record's values include no such further random structures.", "At a charge of −1, the stage with random starts replaced the search's earlier state, for a gain of under 0.5 eV. That earlier state didn't go on to any larger supercell or hybrid, where it could be the lower. ", "To scale any error here, 0.1 eV is 8.8% of this crystal's gap in HSE06. The tests and other runs of ours that the methods' notes cite mostly used earlier builds of the programs."], "on r²SCAN": ["Aligned by the mean electrostatic potential, HSE06's valence-band top lies 0.26 eV below r²SCAN's, and its conduction-band bottom 0.09 eV above r²SCAN's, whose gap is 0.79 eV with the supercell's settings. Unless it is said below, a deep level stays put while those edges move, so its depth changes by that edge's shift.", "With r²SCAN, VASP also relaxed the states that are stable or nearly so in a larger supercell, of 128 atoms whose images lie 15.4 Å apart, and corrected them likewise. That changed their energies by 0.00 eV at +1, +0.02 eV at 0 and +0.07 eV at −1. In that cell they and the perfect crystal were last relaxed with four k-points in place of one, which by itself changed their energies by up to 0.04 eV. The results include those changes, while the structures and the relaxation that follows a capture are the first cell's. Any other charge takes the change of the nearest one that was repeated. Counting from the valence-band top, the first cell alone gave (+1/0) at 0.77 eV; (0/−1) at 1.02 eV.", "At a charge of +1, with two unpaired electrons and 89% of the atoms' spin on one Co, it has 10 Si at 2.38 to 2.78 Å. At a charge of 0, with one unpaired electron and 90% of the atoms' spin on one Co, it has 10 Si at 2.35 to 2.77 Å. At a charge of −1, it has 6 Si at 2.28 to 2.41 Å.", "From its element at 0 K, whatever else that would form, it costs 1.23 eV less.", "At a charge of 0 the defect can capture a hole from the valence-band top, which frees 0.79 eV. The atoms then move, by 0.7 amu^½ Å in mass-weighted distance, and give 0.09 eV to phonons, so the emission peaks at 0.70 eV. They relax too little within the cell for the phonons' energy to be told from noise, but by a classical estimate the band is 0.16 eV wide at half its height at 300 K. As it came, that energy is 41 meV, for a Huang–Rhys factor of 2.2, which is only for information. The two states' parabolas cross 1.4 eV up, which is the classical barrier to capture without light. Any error in HSE06's gap passes into these energies. This isn't the light of a transition within Co's own d or f shells, which wasn't calculated. With so little relaxation the barrier can't be told from noise either. In our tests of an earlier version of this method in GaN, emission peaks were 0.15 to 0.9 eV too low, or 4 to 26% of its gap.", "Where Co has a partly filled d or f shell, its levels are less sure, since r²SCAN misplaces such a shell.", "The level (0/−1) lies inside r²SCAN's own conduction band, and would leave the gap if it moved with that edge to HSE06's. The level (0/−1) lies so near the conduction-band bottom that the charge −1 may not be stable.", "The chemical potentials rest on energies at 0 K in r²SCAN, by our DFT code, of the elements, the host and any competing phases, each relaxed within its symmetry and searched for lower magnetic states in small cells. Those phases were picked from lists of known and predicted crystals by earlier calculations and learned potentials' estimates, so one may have been missed. Unmeasured cells that seem to be only the host with a little of the guest weren't counted."], "on HSE06": ["Our DFT code then relaxed the perfect cell and four of the defect's structures in HSE06, on the same lattice. The perfect cell's atoms hardly moved. The valence-band top is the perfect cell's highest level, moved by HSE06's step from its k-point to the true top, and the gap of 1.1 eV is HSE06's by our DFT code.", "At each structure's end our DFT code searched for a lower electronic state, with the net spin free. The atoms were held in that search, so it can miss a state that is lower only once they have moved. For the states that count it found none more than 0.03 eV lower.", "With r²SCAN, VASP also relaxed the states that are stable or nearly so in a larger supercell, of 128 atoms whose images lie 15.4 Å apart, and corrected them likewise. That changed their energies by 0.00 eV at +1, +0.02 eV at 0 and +0.07 eV at −1. In that cell they and the perfect crystal were last relaxed with four k-points in place of one, which by itself changed their energies by up to 0.04 eV. HSE06 wasn't run in that cell, and its energies at those charges are given the same changes. Any other charge takes the change of the nearest one that was repeated.", "As the Fermi level rises through the gap, the defect's charge goes from +1 to 0. (+1/0) lies 1.11 eV above the valence-band top and 0.03 eV below the conduction-band bottom. No negative state was found to be stable in the gap (though the crossing (0/−1) lies only 0.38 eV inside the conduction band).", "Counting from the valence-band top, the study from r²SCAN's energies, in the same gap, has (+1/0) at 0.79 eV; (0/−1) at 1.07 eV.", "At a charge of +1, with two unpaired electrons and 88% of the atoms' spin on one Co, it has 10 Si at 2.39 to 2.78 Å. At a charge of 0, with one unpaired electron and 89% of the atoms' spin on one Co, it has 10 Si at 2.35 to 2.79 Å.", "At a charge of −1 it can rearrange, but the best such structure that was found misses being stable by 0.38 eV where it comes nearest: it has 6 Si at 2.25 to 2.39 Å.", "The defect's own relaxation in HSE06 gained 0.01 eV at +1, 0.02 eV at 0 and 0.04 eV at −1.", "Where Co has a partly filled d or f shell, its levels are less sure, since its starting structures and spins come from semilocal functionals, and a hybrid too can misplace such a shell."], "on DD-RSH-CAM": ["Our DFT code then relaxed the perfect cell and five of the defect's structures in DD-RSH-CAM, on the same lattice. The perfect cell's atoms hardly moved. The valence-band top is the perfect cell's highest level, moved by DD-RSH-CAM's step from its k-point to the true top, and the gap of 1.1 eV is DD-RSH-CAM's by our DFT code. DD-RSH-CAM's share of exact exchange falls from 100% at short range to 8% at long range, which is the inverse of the crystal's electronic permittivity, and is half way between at 0.4 Å.", "A carrier is widely spread in the hybrid. Such an electron's level is less sure, and for interstitial 3d metals in Si has come out too shallow.", "At each structure's end our DFT code searched for a lower electronic state, with the net spin free. The atoms were held in that search, so it can miss a state that is lower only once they have moved. At a charge of −1 the state that counts is that search's, with two unpaired electrons, and lies 1.76 eV below the state with no net spin from which the search began, which is part of its gain on relaxing.", "At a charge of −1 the defect was also relaxed from the structure and spin that it has in HSE06, which gave no clearly lower state that it holds tightly.", "With r²SCAN, VASP also relaxed the states that are stable or nearly so in a larger supercell, of 128 atoms whose images lie 15.4 Å apart, and corrected them likewise. That changed their energies by 0.00 eV at +1, +0.02 eV at 0 and +0.07 eV at −1. In that cell they and the perfect crystal were last relaxed with four k-points in place of one, which by itself changed their energies by up to 0.04 eV. DD-RSH-CAM wasn't run in that cell, and its energies at those charges are given the same changes. Any other charge takes the change of the nearest one that was repeated.", "As the Fermi level rises through the gap, the defect's charge goes from +1 to 0. (+1/0) lies 1.08 eV above the valence-band top and 0.01 eV below the conduction-band bottom. No negative state was found to be stable in the gap.", "Counting from the valence-band top, the study from r²SCAN's energies, in HSE06's gap of 1.1 eV, has (+1/0) at 0.79 eV; (0/−1) at 1.07 eV. That puts (+1/0) 0.35 eV and (0/−1) 0.07 eV below HSE06's conduction-band bottom.", "At a charge of +1, with two unpaired electrons and 94% of the atoms' spin on one Co, it has 10 Si at 2.40 to 2.79 Å. At a charge of 0, with three unpaired electrons and 67% of the atoms' spin on one Co, it has 10 Si at 2.40 to 2.76 Å.", "The defect's own relaxation in DD-RSH-CAM gained 0.03 eV at +1, 0.03 eV at 0 and 1.83 eV at −1. At a charge of 0 a carrier has a wide orbital, which in so small a cell gains up to 0.16 eV too much by exchange with itself, so it may be bound that much less.", "Where Co has a partly filled d or f shell, its levels are less sure, since its starting structures and spins come from semilocal functionals, and a hybrid too can misplace such a shell."]}, "run_times": ["HSE06 single point, with a search for lower states, in our DFT code (54 atoms): 12 s on one H100.", "HSE06 relaxation, with a search for lower states, in our DFT code, 4 runs (54 to 55 atoms): 15 to 35 s each on one H200.", "HSE06 band edges of the host in our DFT code (2 atoms): 5 s on 16 vCPUs (AMD EPYC).", "HSE06 relaxation, with a search for lower states, in our DFT code (55 atoms): 25 s on one H100.", "DD-RSH-CAM single point, with a search for lower states, in our DFT code (54 atoms): 20 s on one H100.", "DD-RSH-CAM relaxation, with a search for lower states, in our DFT code, 5 runs (54 to 55 atoms): 17 to 110 s each on one H200.", "DD-RSH-CAM band edges of the host in our DFT code (2 atoms): 6 s on 16 vCPUs (AMD EPYC).", "DD-RSH-CAM relaxation, with a search for lower states, in our DFT code (55 atoms): 49 s on one H100.", "HSE06 single point of a reference in our DFT code (2 atoms): 239 s on 8 vCPUs (AMD EPYC).", "r²SCAN single point, with a search for lower states, in our DFT code, 4 runs (54 to 55 atoms): 43 to 76 s each on 8 vCPUs (AMD EPYC).", "r²SCAN single point of a reference in our DFT code (2 atoms): 28 s on 8 vCPUs (AMD EPYC).", "G₀W₀ of the host in our DFT code (2 atoms): 4 s on 32 vCPUs (AMD EPYC).", "G₀W₀ of a doped supercell in our DFT code (55 atoms): 49 s on 16 vCPUs (AMD EPYC)."]}